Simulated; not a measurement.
{"formula": "Ti12In3Al", "space_group": "P4/mmm", "property": "magnetic moments under pressure", "method": {"name": "r²SCAN, from cells of slightly less and more volume with the shape and atoms relaxed, at 0 K", "program": "dft", "known_error": "In our tests of r²SCAN on three strongly magnetic metals, the net moment's fall with pressure was within 12% of the measured one in two of them, but three times too small in YFe₂, and in 29 crystals whose d ln m/d ln V was 1 or more, another meta-GGA found no magnetic order in half, and typically differed by a factor of two in the rest."}, "notes": ["The remaining notes are on the crystal's structure and ground state.", "r²SCAN can give a metal moments that are too large, or that the real one lacks, and can choose the wrong order."], "values": {"log_moment_slope_with_log_volume": 1.46, "hydrostatic_bulk_modulus_GPa": 97.9}, "structure": {"cell": {"a": 4.202, "c": 16.554}, "sites": [["Ti", "1a", 0, 0, 0], ["Ti", "1b", 0, 0, 0.5], ["Ti", "2g", 0, 0, 0.2566], ["Ti", "4i", 0, 0.5, 0.1279], ["Ti", "4i", 0, 0.5, 0.3828], ["In", "1c", 0.5, 0.5, 0], ["In", "2h", 0.5, 0.5, 0.2548], ["Al", "1d", 0.5, 0.5, 0.5]], "relaxed_in": "r²SCAN", "starting_structure": "a calculated one from the Alexandria database"}, "ground_state": {"method": "r²SCAN", "program": "dft", "energy_above_hull_meV_per_atom": 19, "magnetic_order": "ferromagnetic"}, "notes_on_the_results": {"notes": ["With 2% less and more volume (steps of 0.02 in ln V), and the shape and atoms relaxed, in the same magnetic order, the pressure changes by +2.05 and −1.87 GPa, which is a bulk modulus of 97.9 GPa. Each 1% of volume changes a by 0.29% and c by 0.41%.", "The integral of the spin density's size, which is 1.11 μB per atom, changes by −2.80% when squeezed and by +3.03% when stretched, so d ln m/d ln V is 1.46. The net moment changes by −0.460 and +0.490 μB per formula unit."]}, "run_times": {"this_property": ["r²SCAN relaxation in a fixed cell, 5 runs (16 atoms, 288 k-points, spin-polarised): from 31 s (2 steps) to 76 s (4 steps) on 16 vCPUs, summing to 4.8 min."]}}